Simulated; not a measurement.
{"property": "capture of carriers at a defect's level", "host": "β-Si₃N₄", "formula": "Si3N4", "space_group": "P6_3/m", "defect": "Si on a site of N next to a vacancy of N", "symbol": "Si_N–v_N", "level": "(+3/+2)", "lies_on": "site 1 of N's 2 kinds (3 Si at a mean 1.73 Å in the crystal) and site 2 of N's 2 kinds (3 Si at a mean 1.74 Å in the crystal)", "series": ["Capture at the levels of Si_N–v_N in β-Si₃N₄", "Capture at the (+3/+2) level of Si_N in β-Si₃N₄, alone and with a neighbouring defect", "Capture at the (+3/+2) level of v_N in β-Si₃N₄, alone and with a neighbouring defect"], "method": "Every value is calculated by DFT, and not measured, in our plane-wave PAW DFT code. Each is under its method's name: the screened hybrid HSE06; DD-r²SCAN, which is r²SCAN with a share of 1/ε∞ = 0.248 of unscreened exact exchange; the middle-range hybrid HISS; or plain r²SCAN, whose gap is too narrow. The cell has 168 sites, on r²SCAN's lattice, with one mean-value k-point and smooth cutoffs centred on 480 eV (HSE06 and HISS) and 510 eV (DD-r²SCAN and r²SCAN). Each charge's start came from a search of many sites, shapes and spins in r²SCAN and HSE06, on an earlier build. HSE06 relaxed those starts. To find two states that a downhill path joins, one charge's structure is then given the other charge and relaxed. Each method relaxed both states at those spins, and followed each along the line through the minima, with closed shells kept unpolarised. Lower electronic states were searched for at both minima's structures, and not at the other points. The points take a looser SCF tolerance than the default, which moved a test's energy by under 0.2 meV. Where the carrier leaves its orbital on the defect, the difference of the two curves is extended as a straight line. Levels have Kumagai and Oba's correction (Phys. Rev. B 89, 195205), and count from that method's own band edges. The ions beyond the cell are added, as a second vibration that a point charge displaces, to the relaxation energies, Huang–Rhys factors, light, barriers and cross-sections. Cross-sections follow Alkauskas, Yan and Van de Walle (Phys. Rev. B 90, 075202), on each method's anharmonic curves. All take HSE06's electron–phonon coupling with the bands within 26 meV of the edge, uncorrected for the cell's charge, and a point charge's Sommerfeld factor at HSE06's harmonic mean mass. That analysis is by our own code. There is no spin–orbit coupling, dispersion term, vibrational entropy or narrowing of the gap by vibrations.", "lab_check": {"result": "This kind missed most of the marks that were set before it was compared with measurements. Only its levels passed. The figures are HSE06's, mostly for Si, Ge and GaN, and no gate oxide or silicon nitride was checked.", "levels": "Passed in HSE06 and DD-r²SCAN, and missed in the other two. 55 of 57 were found, and missed by 0.13 eV on average (10% of the gap), and by up to 0.67. DD-r²SCAN's missed by 0.13, HISS's by 0.18 and r²SCAN's by 0.28. Differences within a host missed by 0.14 eV, which is 90% of their mean size, though those over 0.2 eV had the right sign in 93% of pairs. The only three in oxides (Ga₂O₃ and ZnO) were all about 0.4 eV too shallow (34 to 71% of their depth). HSE06's gaps of GaN and AlN are 8% too narrow, and the other hybrids' 5 to 16% too wide. Oxides' gaps may be further off.", "relaxation_energies": "Missed. 20 were too large by 0.17 eV on average (53% of the measured mean), as an offset and not a factor, and the other hybrids' were larger still. In GaN about 0.07 eV of that comes from how the measured ones are defined. Changes within a host were good to 28%, and those over 0.1 eV had the right sign in 96% of pairs. Ten phonon energies were 37% too low, largely as they leave out the ions beyond the cell.", "light": "Missed. All 16 energies were too low, by 0.45 eV on average (17%; DD-r²SCAN's missed by 12% and HISS's by 11%) and by up to 1.3 in ZnO, though changes over 0.2 eV within a host all had the right sign. Ten widths in GaN were within 11% on average, but their order was unreliable.", "cross_sections": "Missed badly. 30 of 44 got a value. The 16 that release under three times their relaxation energy were off by a median factor of 10, and by up to 10⁵. The other 14 were off by a median factor of about 6,000, and by up to 10¹⁰ or more, nearly all too low, as were all 7 at attractive centres.", "barriers": "Missed. The cross-sections' own had a value for only 11, which missed by 0.02 eV on average, or as much as their size. Of the 16 classical barriers on the curves, 8 were under 0.1 eV, and the rest were 0.12 to 2.3 eV. So a high barrier or a small cross-section here doesn't show that the real capture is slow."}, "known_error": "A random sample, of 69 levels of 25 defects, was repeated in HSE06 in a cell about twice as large, at one k-point. In gaps over 2 eV the levels moved by 0.3% of the gap on average, the relaxation energies by 1.5% of their mean and the barriers by 5% of theirs. In narrower gaps those were 1.3%, 7% and 27%, the last mostly in a few cases. Cross-sections typically moved under twofold, but at worst by over 10⁵ (in Ge). By the later, fuller set of those repeats, about one in nine distances between the minima, and one in seven Huang–Rhys factors, moved by 10% or more. Searching 26 crossings in all coordinates changed their barriers by about 20% of their mean, and lowered 5 by over 0.1 eV. In a small cell, VASP's HSE06 repeated 172 sums of the two relaxation energies to 0.3% of their mean in the wider gaps, and to 0.5% in the narrower. In one more it ended in another electronic state, and was 55% higher. A barrier that rests on an extended curve is rough. Searching 61 defects again, with three times the random moves, found a lower state at 7 of their 183 stable charges (4%).", "definitions": "Q is the mass-weighted distance along the straight line from the higher charge's minimum (x = 0) to the lower's (x = 1). A charge's relaxation energy is its energy at the other's structure above its own minimum. Its phonon energy is from the cell's curvature along Q about that minimum, and its Huang–Rhys factor counts the phonons in its relaxation. A barrier on the curves is the least classical energy at which the two states meet, with the carrier at its band's edge. Tunnelling or a crossing off the line can make a real activation energy far lower, and a repulsive centre's field adds to it. Marcus's is (released − λ)²/4λ, for the mean relaxation energy λ, where the two are within twofold. A capture is inverted if it releases more than the final charge's relaxation energy. Light's energies are vertical ones, between the level and that band's edge. They're given where they lie in the gap and both charges keep the carrier on the defect, and don't show that it glows. A width is at half height, for a Gaussian. It takes one vibration along the line for all those in the cell, and so is narrower than they would give wherever soft and stiff ones both take part. A cross-section is for direct capture by many phonons alone, into one final structure, and is the coefficient over √(3kT/m), with the density-of-states mass. It leaves out capture through excited or hydrogen-like states, other vibrations, Auger capture and light, so a real one can be far larger. The carrier is taken to be in its band, though many oxides trap holes by themselves. A host's atom between the sites, with an empty site beside it, has sometimes just swung aside by about 1 Å, with its bonds whole. A small v is a vacancy.", "notes_with_values_in_HSE06_unless_they_name_another_method": ["Some of these results are doubtful; see the notes after them."], "band_gap_eV": {"HSE06": 5.77, "DD-r²SCAN": 6.95, "HISS": 6.62, "r²SCAN": 4.99}, "level_above_valence_band_eV": {"HSE06": 0.1, "DD-r²SCAN": 0.65, "HISS": 0.5, "r²SCAN": -0.37}, "distance_between_the_minima_u½Å": {"HSE06": 1.22, "DD-r²SCAN": 1.32, "HISS": 1.36, "r²SCAN": 1.15}, "longest_move_of_an_atom_Å": {"HSE06": 0.13, "DD-r²SCAN": 0.15, "HISS": 0.15, "r²SCAN": 0.12}, "part_of_each_relaxation_energy_from_ions_beyond_the_cell_eV": 0.21, "states": [{"charge": 3, "net_spin_μB": 1, "structure_in_HSE06": "One Si lies 0.65 Å from a 3-fold site of N, with 1 N at 1.87 Å and 3 Si at 2.21 to 2.28 Å. A 3-fold site of N is empty, 2.52 Å from the Si. Of the host's other atoms, these have drawn together: Si–Si from 3.00 to 2.51 Å and Si–N from 3.11 to 1.92 Å.", "relaxation_is_a_rough_one_from_an_extended_curve_in": "r²SCAN", "relaxation_energy_eV": {"HSE06": 0.64, "DD-r²SCAN": 0.69, "HISS": 0.73, "r²SCAN": 0.56}, "phonon_energy_meV": {"HSE06": 49, "DD-r²SCAN": 48, "HISS": 49, "r²SCAN": 48}, "Huang_Rhys_factor": {"HSE06": 10.0, "DD-r²SCAN": 12.0, "HISS": 12.0, "r²SCAN": 8.9}}, {"charge": 2, "net_spin_μB": 0, "structure_in_HSE06": "One Si lies 0.58 Å from a 3-fold site of N, with 1 N at 1.91 Å and 3 Si at 2.18 to 2.19 Å. A 3-fold site of N is empty, 2.55 Å from the Si. Of the host's other atoms, these have drawn together: Si–N from 3.11 to 1.93 Å.", "relaxation_energy_eV": {"HSE06": 0.7, "DD-r²SCAN": 0.75, "HISS": 0.79, "r²SCAN": 0.63}, "phonon_energy_meV": {"HSE06": 53, "DD-r²SCAN": 52, "HISS": 52, "r²SCAN": 53}, "Huang_Rhys_factor": {"HSE06": 11.0, "DD-r²SCAN": 12.0, "HISS": 13.0, "r²SCAN": 9.6}}], "electron_capture": {"reaction": "Si_N–v_N(+3) + e⁻ → Si_N–v_N(+2)", "centre": "attractive", "energy_released_eV": {"HSE06": 5.67, "DD-r²SCAN": 6.3, "HISS": 6.12, "r²SCAN": 5.36}, "barrier_on_the_curves_eV": {"HSE06": "over 2.5", "DD-r²SCAN": "over 2.5", "HISS": "over 2.5", "r²SCAN": "over 2.5"}, "Marcus's_barrier_eV": {"HSE06": "over 2.5", "DD-r²SCAN": "over 2.5", "HISS": "over 2.5", "r²SCAN": "over 2.5"}, "emitted_light_eV": {"HSE06": 4.97, "DD-r²SCAN": 5.55, "HISS": 5.33, "r²SCAN": 4.73}, "its_width_at_0_K_eV": {"HSE06": 0.54, "DD-r²SCAN": 0.55, "HISS": 0.56, "r²SCAN": 0.53}, "doubts_on_the_cross_section": "In HSE06 the capture releases over three times its relaxation energy, where one vibration gives far too little, and other routes usually take over. An attractive centre often captures much faster through its hydrogen-like states.", "direct_multiphonon_cross_section_at_300_K_cm²": {"HSE06": "under 1e-24", "DD-r²SCAN": "under 1e-24", "HISS": "under 1e-24", "r²SCAN": "under 1e-24"}, "in_HSE06": {"coupling_eV_per_u½Å": 0.013, "coupling_taken_at": "Si_N–v_N(+2)", "Sommerfeld_factor_at_300_K": 43.0}}, "hole_capture": {"reaction": "Si_N–v_N(+2) + h⁺ → Si_N–v_N(+3)", "centre": "repulsive", "energy_released_eV": {"HSE06": 0.1, "DD-r²SCAN": 0.65, "HISS": 0.5, "r²SCAN": -0.37}, "barrier_on_the_curves_eV": {"DD-r²SCAN": 0.0, "HISS": 0.02}, "Marcus's_barrier_eV": {"HSE06": 0.12, "DD-r²SCAN": 0.0, "HISS": 0.02, "r²SCAN": 0.4}, "absorbed_light_that_frees_the_carrier_eV": {"HSE06": 0.8, "DD-r²SCAN": 1.4, "HISS": 1.29, "r²SCAN": 0.26}, "doubts_on_the_cross_section": "A point charge overstates the repulsion of so heavy or weakly screened a carrier.", "direct_multiphonon_cross_section_at_300_K_cm²": {"HSE06": 7.4e-24, "DD-r²SCAN": 5.4e-22, "HISS": 3.2e-22, "r²SCAN": "under 1e-24"}, "its_range_among_the_hybrids_in_decades": 1.9, "in_HSE06": {"coupling_eV_per_u½Å": 0.025, "coupling_taken_at": "Si_N–v_N(+3)", "Sommerfeld_factor_at_300_K": 2.1e-07, "coefficient_at_300_K_cm³_per_s": 8.6e-17, "cross_section_cm²": {"150 K": "under 1e-24", "450 K": 1.2e-22}, "its_activation_energy_near_300_K_eV": 0.19}}, "agreement_between_methods": {"the_level_lies": {"in the gap's lower half": "HSE06, DD-r²SCAN and HISS", "outside the gap": "r²SCAN"}, "the_lower_barrier_on_the_curves_is": {"the hole's": "HSE06, DD-r²SCAN, HISS and r²SCAN"}, "the_electron's_capture_is": {"inverted": "HSE06, DD-r²SCAN, HISS and r²SCAN"}, "the_hole's_capture_is": {"not inverted": "HSE06, DD-r²SCAN, HISS and r²SCAN"}, "range_of_λ_among_the_hybrids_as_percent_of_its_mean": 13}, "atoms_in_HSE06": {"orbital_that_takes_the_carrier": "By Löwdin's projections at x = 0.5 and one k-point, which can make like atoms differ, it has 24% on Si1 (mostly p), 17% on Si3 (mostly p), 16% on Si2 (mostly p) and 10% on N3 (mostly p), and 3% on the half of the atoms that is furthest from the defect.", "bonds_and_near_distances_that_change_most_Å_from_+3_to_+2": ["Si2–Si3 2.737 → 2.582", "Si6–Si3 3.837 → 3.714", "Si2–Si1 2.275 → 2.184", "Si3–N1 1.848 → 1.917", "Si2–N2 1.712 → 1.746", "N1–Si1 1.872 → 1.907", "Si4–Si1 2.211 → 2.181", "Si5–Si1 2.222 → 2.192"], "shortest_distances_between_a_vacancy's_neighbours_Å": ["Si–Si 2.74 → 2.58 (2.91 in the perfect crystal)", "Si–Si 3.57 → 3.58 (3.05 in the perfect crystal)", "Si–Si 3.84 → 3.71 (3.05 in the perfect crystal)"], "columns": "atom | place at x = 0, in Å from the defect's middle | move to x = 1, in Å | moments at x = 0 and 1, in μB", "nearest_atoms": ["Si1 | -1.19 -0.12 -0.40 | -0.01 0.00 -0.07 | 0.21 0.00", "Si2 | 0.82 0.81 -0.93 | -0.08 -0.03 0.05 | 0.17 0.00", "Si3 | 0.41 0.66 1.77 | 0.10 0.00 -0.09 | 0.17 0.00", "N1 | -1.25 -0.11 1.47 | 0.02 0.00 -0.03 | 0.00 0.00", "Si4 | -1.41 -2.23 -1.03 | -0.03 0.01 0.00 | 0.04 0.00", "Si5 | -2.91 1.14 -1.03 | -0.02 -0.03 0.00 | 0.03 0.00", "Si6 | 3.57 -1.02 0.41 | -0.01 0.01 0.00 | 0.01 0.00", "N2 | 1.30 0.19 -2.45 | 0.02 0.02 0.02 | 0.03 0.00", "N3 | 0.29 2.42 -1.04 | 0.02 0.03 0.01 | 0.09 0.00"]}, "curves_in_HSE06": {"columns": "x | Q in u½Å | the cell's energy in eV above its own minimum, of Si_N–v_N(+3) | of Si_N–v_N(+2). Brackets mark a point that the curve leaves out, as one charge's electrons are changing their state there or before it, and a dash one that wasn't obtained.", "points": ["-2.58 | -3.16 | 2.553 | 5.433", "-1.85 | -2.27 | 1.383 | 3.619", "-1.20 | -1.46 | 0.592 | 2.227", "-0.57 | -0.70 | 0.138 | 1.178", "0.00 | 0.00 | 0.000 | 0.490", "0.25 | 0.31 | 0.027 | 0.279", "0.50 | 0.61 | 0.107 | 0.125", "0.75 | 0.92 | 0.242 | 0.032", "1.00 | 1.22 | 0.430 | 0.000", "1.53 | 1.87 | (0.989) | 0.145", "2.07 | 2.53 | (1.651) | 0.606", "2.62 | 3.21 | – | 1.403", "3.20 | 3.91 | – | 2.600"]}, "repeats": {"HSE06_in_84_sites_at_one_k_point": {"level_above_valence_band_eV": 0.06, "distance_u½Å": 1.15, "relaxation_energies_eV": [0.65, 0.71], "barriers_eV": {"electron": "over 2.5", "hole": 0.14}, "sum_of_that_cell's_own_two_relaxation_energies_at_those_structures_eV": {"HSE06 in our DFT code": 0.849, "HSE06 in VASP 6.6.1, at 600 eV": 0.846}}}, "host_crystal": {"primitive_cell_Å": ["0.0000 0.0000 -2.9061", "3.8027 -6.5865 0.0000", "-7.6055 0.0000 0.0000"], "supercell_matrix": [[0, 2, 1], [0, 1, -1], [-4, -1, 0]], "nearest_image_Å": 13.2, "means_over_directions_in_r²SCAN": {"optical_permittivity": 4.02, "static_permittivity": 7.75, "mean_longitudinal_optical_phonon_meV": 130}, "masses_of_one_band_and_valley_in_HSE06": {"electron": {"density_of_states": 0.71, "harmonic_mean": 0.47}, "hole": {"density_of_states": 1.0, "harmonic_mean": 0.96}}}, "notes_on_the_results": {"notes_with_values_in_HSE06_unless_they_name_another_method": ["In the search for starts this pair at +3 lay above its separated parts at every Fermi level, so there it isn't bound, and would last only while they can't move.", "In r²SCAN the level lies outside the gap, so one of the two charges would give up its carrier to a band."]}, "run_times": ["HSE06 relaxation and search for lower electronic states in our DFT code, 3 runs (167 atoms): 17 to 21 s each on one H200.", "HSE06 in our DFT code: both charges' relaxations, the points of both curves, and the searches for lower electronic states, 2 runs (83 to 167 atoms): 88 to 108 s each on one H200.", "HSE06 relaxation of the perfect supercell, and band edges in the primitive cell, in our DFT code, 2 runs (84 to 168 atoms): 14 to 27 s each on one H200.", "HSE06 electron–phonon couplings with the band edges in our DFT code (167 atoms): 101 s on one H200.", "DD-r²SCAN in our DFT code: both charges' relaxations, the points of both curves, and the searches for lower electronic states (167 atoms): 162 s on one H200.", "DD-r²SCAN relaxation of the perfect supercell, and band edges in the primitive cell, in our DFT code (168 atoms): 17 s on one H200.", "HISS in our DFT code: both charges' relaxations, the points of both curves, and the searches for lower electronic states (167 atoms): 161 s on one H200.", "HISS relaxation of the perfect supercell, and band edges in the primitive cell, in our DFT code (168 atoms): 37 s on one H200.", "r²SCAN in our DFT code: both charges' relaxations, the points of both curves, and the searches for lower electronic states (167 atoms): 281 s on 32 vCPUs (AMD EPYC).", "r²SCAN relaxation of the perfect supercell, and band edges in the primitive cell, in our DFT code (168 atoms): 12 s on 32 vCPUs (AMD EPYC)."]}